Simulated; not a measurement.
{"formula": "C5H9NO2", "space_group": "P2_12_12_1", "property": "spin–orbit splittings at the band edges", "method": {"name": "r²SCAN with spin–orbit coupling", "program": "dft", "known_error": "In our tests on 11 semiconductors with no atom heavier than tellurium, r²SCAN's split-off energies were typically 5% under the measured ones (in Carrier and Wei, arXiv:cond-mat/0403409), while its gaps are usually too narrow, and its spin splittings have had only one test against measurement (Sakano et al., arXiv:1205.3005)."}, "notes": ["The bands, and so the gap, were made self-consistent with spin–orbit coupling, with no atom moved.", "Coordinates of k are in the reciprocal axes of the conventional cell.", "The remaining notes are on the crystal's structure and ground state.", "In a crystal of molecules, the gap in r²SCAN+rVV10 was typically 35 to 45% narrower than by G₀W₀ in our tests."], "structure": {"cell": {"a": 5.252, "b": 8.796, "c": 11.253}, "sites": [["C", "4a", 0.1225, 0.014, 0.2799], ["C", "4a", 0.1449, 0.5582, 0.983], ["C", "4a", 0.1584, 0.5473, 0.1943], ["C", "4a", 0.2055, 0.5849, 0.5146], ["C", "4a", 0.1857, 0.6591, 0.0915], ["H", "4a", -0.0063, 0.0756, 1.0123], ["H", "4a", 0.0564, 0.0313, 0.5294], ["H", "4a", 0.0524, 0.7531, 0.0997], ["H", "4a", 0.0196, 0.5976, 0.6784], ["H", "4a", 0.1213, 0.2948, 0.5931], ["H", "4a", 0.2012, 0.3093, 0.1779], ["H", "4a", 0.2171, 0.3105, 0.9778], ["H", "4a", 0.2437, 0.4116, 0.7731], ["H", "4a", 0.2121, 0.6105, 0.901], ["O", "4a", 0.2072, 0.8867, 0.313], ["O", "4a", 0.2511, 0.8824, 0.7315], ["N", "4a", 0.2105, 0.592, 0.6486]], "relaxed_in": "r²SCAN+rVV10", "starting_structure": "a measured one from the Crystallography Open Database"}, "values": {"r²SCAN_gap_without_the_coupling_eV": 5.51, "r²SCAN_gap_with_the_coupling_eV": 5.5, "valence_top_at": "near k = (0.21, 0, 0.08)", "conduction_bottom_at": "zone-boundary point k = (0.5, 0, 0.5)", "valence_spin_splitting_meV": 0, "conduction_spin_splitting_meV": 0}, "ground_state": {"method": "r²SCAN+rVV10", "program": "dft", "energy_above_hull_meV_per_atom": 113, "magnetic_order": "none"}, "notes_on_the_results": {"notes": ["Without the coupling, neither edge is a threefold level that lies clear of the other bands, so no split-off energy is given.", "Spins at the valence edge: the band's two branches lie within 1 meV of each other. The edge is a valley away from the k-points at which time reversal makes them meet, so it has no linear coefficient.", "Spins at the conduction edge: the band's two branches lie within 1 meV of each other. At the zone-boundary point k = (0.5, 0, 0.5) the level is fourfold, or nearly, so no one linear coefficient describes it."]}, "run_times": {"this_property": ["r²SCAN single point, 2 runs (68 atoms): 11 s (24 k-points) and 21 s (90 k-points) on 16 vCPUs (AMD EPYC).", "r²SCAN single point with band energies, 2 runs (68 atoms, 24 k-points): 23 s (bands at 36 k-points) and 31 s (bands at 60 k-points) on 16 vCPUs (AMD EPYC).", "r²SCAN+SOC single point with band energies (68 atoms, 24 k-points, with a search for the band edges over many further k-points): 2.3 min on 16 vCPUs (AMD EPYC).", "Together these used 59 vCPU-minutes."]}}